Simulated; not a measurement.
{"formula": "Cu2Mn(AsO4)2", "space_group": "P-1", "property": "effective masses", "method": {"name": "r²SCAN+U without spin–orbit coupling or phonons, as the bare bands' conductivity masses, averaged over each edge's carriers at 300 K", "program": "The DFT code and BoltzTraP2 26.3.1"}, "notes": ["A carrier's mass is the harmonic mean over directions.", "The distance to the next band is the least at one k-point, among the states within 0.1 eV of the edge.", "The moments are held in their order, which a real crystal may have lost at 300 K. Another order, even of nearly the same energy, can halve or double a heavy mass.", "Values are capped at 50 mₑ. A heavier mass is only rough, and the interpolation's noise can make it far too light.", "These masses can depend strongly on the U, and with the same U two codes differed by a quarter in one of our tests. Real carriers in such a crystal may hop as small polarons, which are left out.", "The remaining notes are on the crystal's structure and ground state.", "r²SCAN binds monovalent Cu in oxides too weakly against divalent Cu and the metal, by about 0.1 eV for each Cu atom in our test against measurement. So it makes Cu₂O unstable against CuO and Cu, though the real one is stable.", "r²SCAN+U can choose the wrong magnetic order, or give one to a crystal that really has none."], "caution": "Some of these results are doubtful; see the notes after them.", "values": {"electron_mass_mₑ": 5.3, "electron_masses_by_direction_mₑ": {"at 3° from the normal to the bc plane": 2.9, "at 19° from b": 6.5, "at 19° from the normal to the ab plane": 13}, "electron_density_of_states_mass_mₑ": 4.6, "effective_density_of_conduction_states_at_300_K_per_cm3": 2.5e+20, "distance_to_the_next_conduction_band_of_its_spin_eV": 0.0, "hole_mass_mₑ": 3.7, "hole_masses_by_direction_mₑ": {"at 8° from a": 1.4, "at 17° from the normal to the ac plane": 12, "normal to the ab plane": "over 50"}, "hole_density_of_states_mass_mₑ": 6.2, "effective_density_of_valence_states_at_300_K_per_cm3": 3.9e+20, "distance_to_the_next_valence_band_of_its_spin_eV": 0.39}, "structure": {"cell": {"a": 5.432, "b": 5.225, "c": 6.318, "alpha": 77.08, "beta": 90.7, "gamma": 64.61}, "sites": [["Cu", "2i", 0.2898, 0.2472, 0.2964], ["Mn", "1a", 0, 0, 0], ["As", "2i", 0.3356, 0.4037, 0.778], ["O", "2i", 0.0943, 0.7528, 0.7043], ["O", "2i", 0.2492, 0.2195, 0.0018], ["O", "2i", 0.3475, 0.6118, 0.1784], ["O", "2i", 0.3592, 0.1948, 0.6022]], "relaxed_in": "r²SCAN+U (U = 1.7 eV on Mn)", "starting_structure": "a calculated one from the Open Quantum Materials Database"}, "ground_state": {"method": "r²SCAN+U", "program": "dft", "energy_above_hull_meV_per_atom": 32, "magnetic_order": "antiferromagnetic"}, "notes_on_the_results": {"notes": ["Holes: 1.38 mₑ at 8° from a, 12.0 at 17° from the normal to the ac plane and 480 normal to the ab plane, with a harmonic mean of 3.70. Their density-of-states mass, with all bands and valleys, is 6.24 mₑ. At the edge's own wavevector, the next band of its spin lies 0.54 eV lower. Among the states within 0.1 eV of the edge, that vertical distance falls to about 0.39 eV.", "HSE06 puts a band edge in another valley, so the masses may differ from these.", "The gap of these bands, 1.03 eV, is well under HSE06's, 2.76, but HSE06 can overstate the gaps of such compounds, so either may be the nearer.", "The magnetic cell is twice as large as the crystal's primitive cell. That folds the bands, so the next band can be the same one, brought from another wavevector.", "The remaining notes are on the crystal's structure and ground state.", "The crystal's relaxation moved far from the starting structure.", "Another structure of this formula, one from OQMD in space group P1, lies 6 meV per atom below the crystal.", "The crystal has moments on Cu, which has no U, and in our tests on such compounds the gap in r²SCAN+U was typically a third of HSE06's."], "on_the_method": {"known_error": "We have no test on magnets or on bands as narrow as its electrons' and holes', whose masses depend strongly on the functional and the U, and whose real carriers often hop as small polarons."}}, "run_times": {"this_property": ["r²SCAN+U single point with band energies, 6 runs (26 atoms, 140 k-points, spin-polarised): from 29 s (bands at 1 k-point) to 1.7 min (bands at 302 k-points) on 16 vCPUs (AMD EPYC), summing to 7.6 min.", "BoltzTraP2, band interpolation and Boltzmann transport (26 atoms, 8 bands, 606 irreducible k-points): 10 s on 4 vCPUs (AMD EPYC).", "Together these used 2.0 vCPU-hours."]}}